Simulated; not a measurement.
{"formula": "Sc2TaRu3", "space_group": "Cmmm", "property": "orbital make-up of the electronic states", "method": {"name": "r²SCAN, with Löwdin's projections of the states", "program": "our DFT code", "known_error": "In our tests on 61 crystals, our DFT code and VASP agreed within 0.05 eV on a centre and 1 point on a share nine times in ten, but another choice of orbitals often changes a share by 10 to 60% of itself, and typically moves a centre by 0.1 eV, or by 0.3 for an early metal's d and 0.7 for a metal's p."}, "notes": ["Our DFT code projects the states on free atoms' orbitals, made orthogonal by Löwdin's method, and our own script averages over energy, so counts and shares are approximate.", "A shell's centre is the mean energy of the middle 80% of its filled states, over all its element's atoms, and its marks are the means around their 10% and 90% points. Its count includes its share of the bonds, so a formally empty shell has one too.", "Energies are from the Fermi level, and states are counted down to −12 eV, or −17 for Sc 3d and Ta 5d. A shell may have gaps between its marks, so its centre is a mean and needn't be a level. Weight in a distant band can pull a mark far out, and the centre too.", "Densities of states are of both spins, and are converged to about 5%, except beside narrow peaks and in dips. Those at the Fermi level are averaged over about 0.1 eV, so beside a steep edge they take in its tail.", "The rest of the states lies in shells that aren't named, such as most elements' outer s, or in no orbital, as between the atoms. Most metals' empty p shells aren't projected on, so their neighbours' counts and shares take in part of that weight.", "The d shell of Sc is wide enough to take in part of the neighbours' states, so its weight in the filled states and at the Fermi level can be too high.", "These states are calculated without spin–orbit coupling, which would split Ta 5d."], "caution": "The crystal's structure or ground state is in some doubt; see the notes after the results.", "values": {"filled_shells": {"Sc 3d": {"electrons_per_atom": 1.8, "centre_eV": -2.04, "lower_mark_eV": -3.8, "upper_mark_eV": -0.6}, "Ta 5d": {"electrons_per_atom": 3.7, "centre_eV": -2.93, "lower_mark_eV": -4.3, "upper_mark_eV": -0.9}, "Ru 4d": {"electrons_per_atom": 7.4, "centre_eV": -2.24, "lower_mark_eV": -3.9, "upper_mark_eV": -0.9}}, "states_at_the_fermi_level_per_eV_per_atom": 0.28, "mean_states_per_eV_per_atom_in_ranges_from_the_fermi_level": {"−1.5 to 0 eV": 1.1, "−0.3 to 0 eV": 0.36, "0 to 0.3 eV": 0.24, "0 to 1.5 eV": 0.35}, "shares_at_the_fermi_level_percent": {"Ru 4d": 33, "Sc 3d": 22, "Ta 5d": 12, "the rest": 33}, "states_at_the_fermi_level_per_eV_per_atom_of_its_element": {"Sc 3d": 0.18, "Ta 5d": 0.2, "Ru 4d": 0.18}}, "structure": {"cell": {"a": 4.519, "b": 13.48, "c": 3.165}, "sites": [["Sc", "4i", 0, 0.3323, 0], ["Ta", "2a", 0, 0, 0], ["Ru", "2c", 0.5, 0, 0.5], ["Ru", "4j", 0, 0.1588, 0.5]], "relaxed_in": "r²SCAN", "starting_structure": "a calculated one from the Alexandria database"}, "ground_state": {"method": "r²SCAN", "program": "our DFT code", "energy_above_hull_meV_per_atom": 6, "magnetic_order": "none"}, "notes_on_the_results": {"notes": ["Within 1.5 eV of the Fermi level the density of states, per eV and atom and averaged over about 0.1 eV, is highest (1.84) at −1.35 eV. Within 1.5 eV of the Fermi level it is lowest (0.18) at +0.80 eV.", "The remaining notes are on the crystal's structure and ground state.", "The crystal lies 6 meV per atom above another structure of this formula, one built by analogy with a form of Sc₂VRu₃, in space group Cmmm too but with its atoms arranged differently."]}, "run_times": {"this_property": ["Our DFT code, r²SCAN single point with density of states (6 atoms, 704 k-points, 4,725-point k-mesh for the density of states): 29 s on 16 vCPUs (AMD EPYC)."]}}